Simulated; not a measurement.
{"formula": "Tl2Ba2AgO6", "space_group": "C2/m", "property": "relaxed structure and formation energy", "method": {"name": "r²SCAN", "program": "our DFT code", "known_error": "On oxides and halides in our tests, it missed measured formation enthalpies by 0.07 eV per atom and volumes by 1% on average. Its competing phases and elements may have used any of our builds. Put on one zero, their energies agreed within 0.13 meV per atom in nine of ten, but about one magnetic run in fifty ended in another state."}, "notes": ["A learned potential took the relaxation's first steps, and DFT finished it. No distortion of lower symmetry was looked for, except any that an order of spins or orbitals brings, so the crystal may be unstable against one.", "The values with spin–orbit coupling rest on a further run, with no atom moved. All the others leave it out. In our tests on six compounds, our DFT code and VASP differed by 0.01 eV per atom on average in the coupling's effect on the formation energy.", "The hull is built from a list of measured and predicted phases of these elements, in the same method. Most of those were relaxed by a learned potential and then loosely by DFT, which in a few left the potential's cell as it was.", "In our tests the cohesive energies of 22 transition metals missed by 0.4 eV per atom on average, and a compound carries its elements' errors in proportion.", "Without spin–orbit coupling, which lowers free atoms of Tl, Pb, Bi and Po, the cohesive energy is too high.", "The states at the Fermi level are averaged over about 0.1 eV.", "A label such as O1 counts that element's sites, in the structure's order.", "The formation energy is relative to hcp Tl, fcc Ag, bcc Ba and O₂ molecules.", "Our list of phases has no other structure of this formula, so none was compared."], "caution": "Some of these results are doubtful; see the notes after them.", "structure": {"cell": {"a": 5.824, "b": 5.739, "c": 11.805, "beta": 103.93}, "sites": [["Tl", "4i", 0.1781, 0, 0.4058], ["Ag", "2a", 0, 0, 0], ["Ba", "4i", 0.42, 0, 0.8358], ["O", "4e", 0.25, 0.25, 0], ["O", "4i", 0.12, 0, 0.2325], ["O", "4i", 0.2552, 0, 0.5832]], "relaxed_in": "r²SCAN", "before_relaxation": {"source": "a calculated one, made by putting other elements into a structure from the Materials Project or the Crystallography Open Database and relaxing it with the learned potential PET-OMat", "space_group": "C2/m", "cell": {"a": 5.911, "b": 5.797, "c": 11.946, "beta": 103.64}, "sites": [["Tl", "4i", 0.1718, 0, 0.4055], ["Ag", "2a", 0, 0, 0], ["Ba", "4i", 0.4221, 0, 0.8342], ["O", "4e", 0.25, 0.25, 0], ["O", "4i", 0.1185, 0, 0.2318], ["O", "4i", 0.2475, 0, 0.5833]]}}, "values": {"formation_energy_eV_per_atom": -1.453, "energy_above_hull_meV_per_atom": 55, "cohesive_energy_eV_per_atom": 4.01, "band_gap_eV": 0.0, "states_at_fermi_level_per_eV_per_atom": 0.13, "unenhanced_sommerfeld_coefficient_mJ_per_K2_per_mol_of_atoms": 0.31, "density_g_per_cm3": 7.69, "volume_Å3_per_atom": 17.41, "magnetic_order": "none", "formation_energy_with_spin_orbit_eV_per_atom": -1.443, "band_gap_with_spin_orbit_eV": 0.0, "states_at_fermi_level_with_spin_orbit_per_eV_per_atom": 0.13, "dimensions_of_bonding": 3, "is_polar": false, "nearest_neighbours_Å": {"Tl–O": 1.99, "Ag–O": 2.04, "Ba–O": 2.78}, "neighbours": {"Tl": "5 O (2 at 1.99 to 2.03, 1 at 2.56 and 2 at 2.89 Å, the nearest two 177° apart) [1 more O at 3.27 Å]", "Ag": "6 O (4 at 2.04 and 2 at 2.66 Å)", "Ba": "9 O at 2.78 to 3.05 Å", "O1": "2 Ag at 2.04 Å (180° apart) and 4 Ba at 2.78 Å", "O2": "1 Tl at 1.99 Å, 1 Ag at 2.66 Å and 4 Ba (2 at 2.97, 1 at 2.98 and 1 at 3.05 Å)", "O3": "4 Tl (1 at 2.03, 1 at 2.56 and 2 at 2.89 Å, the nearest two 94° apart) and 1 Ba at 2.90 Å"}, "shortest_distances_of_other_pairs_Å": {"Tl–Tl": 3.39, "Ag–Ba": 3.43, "Ba–Ba": 3.76, "Tl–Ba": 3.93}, "lowest_mixture_of_other_formulas": [{"formula": "Tl2BaO4", "space_group": "Pnma", "share_of_atoms": 0.636, "formation_energy_eV_per_atom": -1.443, "structure_is_from": "the Materials Project"}, {"formula": "BaAgO2", "space_group": "P4/mmm", "share_of_atoms": 0.364, "formation_energy_eV_per_atom": -1.62, "structure_is_from": "the Materials Project"}], "energy_above_that_mixture_meV_per_atom": 55}, "notes_on_the_results": {"notes": ["Through its 5 O, Tl shares edges with 3 Tl and 3 Ba, and corners with 6 Tl (Tl–O–Tl 97 to 165°), 1 Ag and 2 Ba. Through its 6 O, Ag shares faces with 8 Ba, and corners with 2 Tl and 4 Ag (Ag–O–Ag 180°). Through its 9 O, Ba shares faces with 4 Ag and 5 Ba, edges with 3 Tl, and corners with 2 Tl and 8 Ba.", "No lower state came from starting with parallel or opposed spins.", "By the formula's charges, there are holes on its Ag or its anions, which r²SCAN may spread too far. So the real crystal may have moments or a gap, as most other salts with such holes do in our calculations."]}, "run_times": {"relaxation_and_ground_state": ["The learned potential PET-MAD, first guess at the structure, which DFT may not use (11 atoms): 10 s on 4 vCPUs (AMD EPYC).", "Our DFT code, r²SCAN single point, 7 runs (11 atoms): from 14 s (96 k-points, light settings) to 36 s (48 k-points, spin-polarised) on 4 vCPUs (Intel Xeon), summing to 2.4 min.", "Our DFT code, r²SCAN single point, 5 runs: from 14 s (22 atoms, 48 k-points, spin-polarised, light settings) to 24 s (11 atoms, 540 k-points) on 16 vCPUs (Intel Xeon), summing to 93 s.", "Our DFT code, r²SCAN relaxation (11 atoms, 243 k-points, 8 steps): 31 s on 16 vCPUs (Intel Xeon).", "Our DFT code, r²SCAN single point with band energies (11 atoms, 300 k-points, bands at 320 k-points): 36 s on 16 vCPUs (Intel Xeon).", "Our DFT code, r²SCAN single point with density of states (11 atoms, 98 k-points, 784-point k-mesh for the density of states): 13 s on 16 vCPUs (Intel Xeon).", "Our DFT code, r²SCAN+SOC single point with density of states (11 atoms, 98 k-points, 784-point k-mesh for the density of states): 35 s on 16 vCPUs (Intel Xeon).", "Together these used 66 vCPU-minutes."]}}